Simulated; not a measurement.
{"formula": "Ba2MgB6O12", "space_group": "R-3", "property": "point defect", "of": {"defect": "Li on Mg's site"}, "method": {"name": "r²SCAN supercell at one k-point, searched from several starting structures in PBEsol, corrected for its size, and set against HSE06's band edges", "program": "VASP 6.6.1, with our DFT code for the band edges and the permittivity, and pydefect 0.10.1 for the correction", "known_error": "Twenty-four acceptors' levels were 0.26 eV from measured ones on average, and mostly too deep, and localised holes were up to 0.8 eV too deep; formation energies were 0.5 eV off for Schottky and Frenkel pairs, nearly all in halides, and a like calculation of neutral oxygen vacancies was 0.8 eV off."}, "notes": ["Charges from +1 to −1 were calculated, in a supercell of 84 atoms whose images lie 9.9 Å apart. There, at one mean-value k-point, away from Γ, VASP relaxed eight defect structures with PBEsol, and then, with r²SCAN, the best at each charge that the defect held. A relaxation stops, often at its first step in the second functional, once it is predicted to gain under 4 meV more in the first or 8 meV in the second, and that gain is counted. One that runs out of steps may have up to 50 meV left. The size correction (after Kumagai and Oba) uses a static permittivity of 6.5 to 7.8 by axis.", "The remaining notes are on the crystal's structure and ground state.", "The gap in r²SCAN is typically 20 to 30% too narrow, by our tests."], "caution": "Some of these results are doubtful; see the notes after them.", "structure": {"cell": {"a": 7.079, "c": 16.611}, "sites": [["Ba", "6c", 0, 0, 0.2114], ["Mg", "3a", 0, 0, 0], ["B", "18f", 0.0563, 0.2245, 0.5885], ["O", "18f", 0.005, 0.7674, 0.0794], ["O", "18f", 0.0534, 0.2153, 0.4113]], "relaxed_in": "r²SCAN", "starting_structure": "a measured one from the Crystallography Open Database"}, "values": {"host_band_gap_eV": 7.19, "stable_charges": [0, -1], "further_charges_may_be_stable": true, "transition_levels": [{"charges": "0/-1", "above_valence_band_eV": 1.71, "below_conduction_band_eV": 5.48, "kind": "hole localised at the defect"}], "formation_energy_with_fermi_level_at_valence_band_top_eV": {"0": 2.71, "-1": 4.42}, "formation_energy_with_fermi_level_in_mid_gap_eV": 0.83, "growth_for_these_energies": {"favours_the_defect": "most", "chemical_potentials_from_elements_at_0_K_eV": {"Li": -3.38, "Mg": -5.04}, "in_equilibrium_with": ["O₂ gas at 1000 K and 1 bar", "solid BaB₄O₇ from the Materials Project", "solid Mg₂B₂O₅ from the Materials Project", "solid LiBa₂B₅O₁₀ from the Materials Project"]}, "unpaired_electrons": {"0": 1, "-1": 0}, "capture_of_a_carrier": {"charge_before": 0, "captures": "electron", "zero_phonon_line_eV": 5.48, "relaxation_energy_eV": 1.37, "mean_phonon_energy_meV": 108, "huang_rhys_factor": null, "classical_barrier_to_nonradiative_capture_eV": 3.09, "emission_peak_if_radiative_eV": 4.11, "emission_width_at_300_K_eV": 0.92}}, "ground_state": {"method": "r²SCAN", "program": "our DFT code", "energy_above_hull_meV_per_atom": 0, "magnetic_order": "none"}, "notes_on_the_results": {"notes": ["Aligned by the mean electrostatic potential, HSE06's valence-band top lies 0.86 eV below r²SCAN's, and its conduction-band bottom 0.26 eV above r²SCAN's, whose gap is 6.08 eV with the supercell's settings. Unless it is said below, a deep level stays put while those edges move, so its depth changes by that edge's shift.", "At the level (0/−1) the hole is localised on a single O (one with 1 B, 2 Ba and 1 Li neighbours). Its energy is taken from the orbital that it empties, in the distorted cell with that orbital filled, since r²SCAN would spread it out, and moves with the valence-band top from r²SCAN to HSE06. It isn't known whether the defect can turn positive, since no starting structure put a second hole into the first one's distortion.", "At a charge of −1, it has 6 O at 2.22 to 2.25 Å, where Mg had 6 O at 2.12 Å. At a charge of 0 the defect has the localised hole. 84% of its orbital is on one O. The O's bond to B, of 1.31 Å, lengthens by 0.06 Å, its bond to Li, of 2.24 Å, lengthens by 0.07 Å, and its 2 bonds to Ba, of 2.67 to 2.77 Å, lengthen by between 0.23 and 0.37 Å. The O moves 0.23 Å relative to those neighbours.", "At a charge of 0 the defect can capture an electron from the conduction-band bottom, which frees 5.48 eV. The atoms then move, by 3.5 amu^½ Å in mass-weighted distance, and give 1.37 eV to phonons, so the emission peaks at 4.11 eV. Of that relaxation, 0.41 eV is the correction for the cell's size, mostly for the ions' polarisation beyond it. The motion and its forces are only those within the cell. By the forces that set off that motion, the phonons' mean energy is 108 meV, and so the Huang–Rhys factor is 13. That makes the band 0.91 eV wide at half its height in the cold, and 0.92 eV at 300 K. The two states' parabolas cross 3.1 eV up, which is the classical barrier to capture without light. Any error in HSE06's gap passes into these energies. Stiff modes rule the phonons' mean energy, and far softer ones the atoms' motion, so that Huang–Rhys factor can't be trusted. The electron is taken from its band's edge, though by this method it first traps itself in this crystal, by 1.02 eV, which would lower the zero-phonon line by as much. In our tests in GaN, this method's emission peaks were 0.15 to 0.9 eV too low.", "By this method a hole also traps itself in the perfect crystal, by 0.90 eV, so no more than the rest of its depth binds it to the defect.", "O₂ is taken as no richer than at 1000 K and 1 bar, and all else is at 0 K. With the Fermi level less than 2.77 eV below the conduction-band bottom its energy is below zero, so it would form until it had pushed the Fermi level back.", "Only the nearest neighbours are listed, so longer bonds may be left out. HSE06 often makes so wide a gap too narrow, by a few tenths of an eV or, in the widest, by over 2 eV, so levels may lie further from one edge or both than is given, and one just inside the true gap may be missed. The edges' error also passes into the formation energies of charged states, and of those with a shallow or localised carrier."]}, "run_times": {"this_property": ["Our DFT code, r²SCAN single point (21 atoms, 50 k-points): 8 s on 4 vCPUs (AMD EPYC).", "Our DFT code, HSE06 single point with band energies (21 atoms, 3×3×3 k-mesh, bands at 2 k-points): 46 s on 16 vCPUs (AMD EPYC).", "Our DFT code, r²SCAN single point with band energies (21 atoms, 80 k-points, bands at 4 k-points): 15 s on 4 vCPUs (AMD EPYC).", "Our DFT code, r²SCAN DFPT Γ-point phonons, permittivity and Born charges with their ground state (21 atoms, 50 k-points, further k-points of its own for the field's response): 28 s on 16 vCPUs (AMD EPYC).", "pydefect, finite-size charge corrections, 11 runs: 2 to 4 s each on 4 vCPUs (AMD EPYC), summing to 31 s.", "Its runs, timed or not, include those on the perfect crystal, and any on an element, but not those behind its hull of competing phases."]}}